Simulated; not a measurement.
{"formula": "K7NbAs4", "space_group": "Pmn2_1", "property": "electric field gradients and quadrupole couplings", "method": {"name": "r²SCAN+rVV10", "program": "dft", "known_error": "In our tests on 74 crystals, 83 quadrupole couplings of various elements lay typically 10% from the measured ones, and within 25% four times in five, though small ones can be far off."}, "notes": ["The gradients are for atoms at rest. Vzz is the tensor's principal value of largest size. A coupling is the size of eQVzz/h, for the isotope's tabulated quadrupole moment Q (Stone, IAEA, INDC(NDS)-0833, 2021). A site's number counts its element's sites in the structure's order.", "The remaining notes are on the crystal's structure and ground state.", "The gap in r²SCAN+rVV10 is typically 20 to 30% too narrow, by our tests."], "caution": "Some of these results are doubtful; see the notes after them.", "structure": {"cell": {"a": 10.135, "b": 9.12, "c": 8.222}, "sites": [["K", "2a", 0, 0.0404, 0], ["K", "2a", 0, 0.3418, 0.2053], ["K", "2a", 0, 0.9109, 0.4727], ["K", "4b", 0.2093, 0.5348, 0.4921], ["K", "4b", 0.2149, 0.1667, 0.6628], ["Nb", "2a", 0, 0.6779, 0.8679], ["As", "2a", 0, 0.4127, 0.7889], ["As", "2a", 0, 0.685, 0.1696], ["As", "4b", 0.2057, 0.811, 0.772]], "relaxed_in": "r²SCAN+rVV10", "starting_structure": "a measured one from the Crystallography Open Database"}, "values": {"sites": {"K1": {"Vzz_1e21_V_per_m2": -1.11, "asymmetry": 0.96, "isotope": "39K", "quadrupole_coupling_size_MHz": 1.61, "highest_NQR_line_MHz": 0.923}, "K2": {"Vzz_1e21_V_per_m2": 2.42, "asymmetry": 0.14, "isotope": "39K", "quadrupole_coupling_size_MHz": 3.52, "highest_NQR_line_MHz": 1.77}, "K3": {"Vzz_1e21_V_per_m2": -2.36, "asymmetry": 0.95, "isotope": "39K", "quadrupole_coupling_size_MHz": 3.44, "highest_NQR_line_MHz": 1.96}, "K4": {"Vzz_1e21_V_per_m2": -2.83, "asymmetry": 0.41, "isotope": "39K", "quadrupole_coupling_size_MHz": 4.12, "highest_NQR_line_MHz": 2.12}, "K5": {"Vzz_1e21_V_per_m2": 1.39, "asymmetry": 0.12, "isotope": "39K", "quadrupole_coupling_size_MHz": 2.03, "highest_NQR_line_MHz": 1.02}, "Nb": {"Vzz_1e21_V_per_m2": 1.1, "asymmetry": 0.42, "isotope": "93Nb", "quadrupole_coupling_size_MHz": 8.51, "highest_NQR_line_MHz": 1.4}, "As1": {"Vzz_1e21_V_per_m2": 4.17, "asymmetry": 0.72, "Vzz_axis": "at 88° to its shortest bond (to Nb)", "isotope": "75As", "quadrupole_coupling_size_MHz": 31.4, "highest_NQR_line_MHz": 17.0}, "As2": {"Vzz_1e21_V_per_m2": -3.92, "asymmetry": 0.07, "Vzz_axis": "towards a neighbouring Nb", "isotope": "75As", "quadrupole_coupling_size_MHz": 29.5, "highest_NQR_line_MHz": 14.8}, "As3": {"Vzz_1e21_V_per_m2": -2.31, "asymmetry": 0.57, "Vzz_axis": "towards a neighbouring Nb", "isotope": "75As", "quadrupole_coupling_size_MHz": 17.4, "highest_NQR_line_MHz": 9.15}}}, "ground_state": {"method": "r²SCAN+rVV10", "program": "dft", "energy_above_hull_meV_per_atom": 0, "magnetic_order": "none"}, "notes_on_the_results": {"notes": ["By Löwdin's projections, As1's p orbital along the axis of Vzz holds 1.51 electrons, and the two across it 1.47 each on average; As2's p orbital along the axis of Vzz holds 1.42 electrons, and the two across it 1.52 each on average; As3's p orbital along the axis of Vzz holds 1.42 electrons, and the two across it 1.52 each on average. These counts move charge from anions to cations, so they compare only between sites with like neighbours, and to about 0.03 electron. In our tests an imbalance of under 0.2 electron followed the gradient poorly.", "Where the asymmetry is near 1, Vzz's sign and axis say little."]}, "run_times": {"this_property": ["r²SCAN+rVV10 single point with electric field gradients (24 atoms, 54 k-points): 31 s on 16 vCPUs (AMD EPYC).", "r²SCAN+rVV10 single point (24 atoms, 54 k-points): 58 s on 16 vCPUs (AMD EPYC).", "Together these used 24 vCPU-minutes."]}}